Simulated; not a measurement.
{"formula": "RbNpSn2Br8", "space_group": "P2/m", "property": "Mössbauer parameters", "of": {"nucleus": "237Np"}, "method": {"name": "r²SCAN", "program": "dft", "known_error": "In our tests its isomer shifts missed 6 measured ones by 6 mm/s on average, of a range of 92."}, "notes": ["The parameters are for atoms at rest. They are calculated with harder PAW data than usual. Velocities are for the γ ray of 59.54 keV. They are calculated without the U, on the structure and in the magnetic order that r²SCAN+U gave. The coupling is eQVzz, for the ground level's tabulated quadrupole moment Q of +3886 mb (Stone, IAEA, INDC(NDS)-0833, 2021).", "The isomer shift is against NpAl₂, from the density at the nucleus by a straight line that is fitted to the measured shifts of 6 sites. So few sites, of which only one is in a metal, make the known error itself unsure. The one of Np(VI) was missed by 16 mm/s when it was left out of the fit. We haven't compared this nucleus's calculated couplings with measured ones.", "Spin–orbit coupling is left out, which can move the gradients at and beside Np and Sn. In our tests it moved some heavy elements' by next to nothing, and Bi's in Bi₂Se₃ by over half.", "The gradients are those of the magnetic state, whose order, uneven filling of the orbitals or slight distortion can give a site a gradient or an asymmetry that the structure's symmetry forbids.", "The remaining notes are on the crystal's structure and ground state.", "The ground state's moments on neptunium are the spins alone, without the orbital moments that spin–orbit coupling brings. The real moments on neptunium, and their order, may be quite different, or they may vanish.", "With spin–orbit coupling a gap in r²SCAN+U is usually too narrow, so it needn't be nearer the real one than the gap without.", "r²SCAN+U can choose the wrong magnetic order, or give one to a crystal that really has none."], "caution": "The crystal's structure or ground state is in some doubt; see the notes after the results.", "values": {"sites": {"Np": {"isomer_shift_mm_per_s": 29, "quadrupole_coupling_mm_per_s": null}}}, "structure": {"cell": {"a": 6.952, "b": 9.177, "c": 7.174, "beta": 91.19}, "sites": [["Rb", "1a", 0, 0, 0], ["Np", "1b", 0, 0.5, 0], ["Sn", "2l", 0.5, 0.246, 0.5], ["Br", "2m", 0.2704, 0, 0.6174], ["Br", "2n", 0.2406, 0.5, 0.6686], ["Br", "4o", 0.2584, 0.2797, 0.1538]], "relaxed_in": "r²SCAN+U (U = 1 eV on Np)", "starting_structure": "a calculated one from the Alexandria database"}, "ground_state": {"method": "r²SCAN+U", "program": "dft", "energy_above_hull_meV_per_atom": 68, "magnetic_order": "ferromagnetic", "kind_of_order_is_decided_in_this_method": false}, "notes_on_the_results": {"notes": ["At Np the calculation gives a quadrupole coupling eQVzz of −23.66 mm/s, from Vzz = −12.1 at 49° to its shortest bond (to Br) and η = 0.05, with Vzz in 10²¹ V/m².", "No quadrupole coupling is given as a value, since the f shell may be partly filled, and this calculation can't be relied on for which of its orbitals are filled.", "No hyperfine field is given, since at Np it usually comes mostly from the 5f electrons' orbital moment, which needs spin–orbit coupling.", "The remaining notes are on the crystal's structure and ground state.", "The magnetic order is undecided, since the lowest states are too close to rank with confidence.", "The gap depends on the order: in r²SCAN+U and on the same k-points, another state, with opposed spins and no net moment, has a gap that is 0.13 eV wider.", "The electrons with a U may settle in several states, and this is the lowest that a search found in this cell."]}, "run_times": {"this_property": ["r²SCAN single point (12 atoms, 24 k-points, spin-polarised): 60 s on 4 vCPUs (Intel Xeon).", "r²SCAN single point (12 atoms, 96 k-points, spin-polarised): 51 s on 16 vCPUs (Intel Xeon).", "r²SCAN single point with electric field gradients (12 atoms, 96 k-points, spin-polarised, 800 eV cutoff): 1.8 min on 16 vCPUs (Intel Xeon).", "Together these used 46 vCPU-minutes."]}}